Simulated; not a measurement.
{"formula": "LaAlGe", "space_group": "P6_3/mmc", "property": "relaxed structure and formation energy", "method": {"name": "r²SCAN", "program": "dft", "known_error": "On alloys and other crystals with few anions or none in our tests, it missed measured formation enthalpies by 0.05 eV per atom and volumes by 1.5% on average. Its competing phases and elements may have used any of our builds. Put on one zero, their energies agreed within 0.13 meV per atom in nine of ten, but about one magnetic run in fifty ended in another state."}, "notes": ["A learned potential took the relaxation's first steps, and DFT finished it. No distortion of lower symmetry was looked for, except any that an order of spins or orbitals brings, so the crystal may be unstable against one.", "The hull is built from a list of measured and predicted phases of these elements, in the same method. Most of those were relaxed by a learned potential and then loosely by DFT, which in a few left the potential's cell as it was.", "The states at the Fermi level are averaged over about 0.1 eV.", "A label such as La1 counts that element's sites, in the structure's order.", "The formation energy is relative to double hcp La, fcc Al and diamond Ge."], "values": {"formation_energy_eV_per_atom": -0.782, "energy_above_hull_meV_per_atom": 21, "cohesive_energy_eV_per_atom": 4.58, "band_gap_eV": 0.0, "states_at_fermi_level_per_eV_per_atom": 0.25, "unenhanced_sommerfeld_coefficient_mJ_per_K2_per_mol_of_atoms": 0.59, "density_g_per_cm3": 5.57, "volume_Å3_per_atom": 23.7, "magnetic_order": "none", "dimensions_of_bonding": 3, "is_polar": false, "nearest_neighbours_Å": {"Al–Ge": 2.48, "La–Al": 3.29, "La–Ge": 3.29}, "neighbours": {"La1": "6 Ge at 3.29 Å and 6 Al at 3.38 Å", "La2": "6 Al at 3.29 Å and 6 Ge at 3.38 Å", "Al": "3 Ge at 2.48 Å and 6 La (3 at 3.29 and 3 at 3.38 Å)", "Ge": "3 Al at 2.48 Å and 6 La (3 at 3.29 and 3 at 3.38 Å)"}, "lowest_mixture_of_other_formulas": [{"formula": "La3Al4Ge2", "space_group": "C2/m", "share_of_atoms": 0.6, "formation_energy_eV_per_atom": -0.709, "structure_is_from": "Alexandria"}, {"formula": "La2AlGe3", "space_group": "Pnma", "share_of_atoms": 0.4, "formation_energy_eV_per_atom": -0.782, "structure_is_by_analogy": true}], "energy_above_that_mixture_meV_per_atom": -44}, "measured": ["Measured on LaAlGe (I41md): Sommerfeld coefficient 0.31 mJ/(K² mol of atoms) (below 10 K, from the heat capacity, on a single crystal).", "Measured on LaAlGe (body-centred tetragonal, LaPtSi type, I41md): band gap 0 eV (metallic, no gap).", "Measured on LaAlGe (I41md): band gap 0 eV (a metal, no gap).", "Measured on LaAlGe (I41md): volume 23.23 Å³/atom (diffraction)."], "structure": {"cell": {"a": 4.285, "c": 17.881}, "sites": [["La", "2a", 0, 0, 0], ["La", "2b", 0, 0, 0.25], ["Al", "4f", "1/3", "2/3", 0.1291], ["Ge", "4f", "1/3", "2/3", 0.6212]], "relaxed_in": "r²SCAN", "before_relaxation": {"source": "a calculated one from the Alexandria database", "space_group": "P6_3/mmc", "cell": {"a": 4.318, "c": 17.589}, "sites": [["La", "2a", 0, 0, 0], ["La", "2b", 0, 0, 0.25], ["Al", "4f", "1/3", "2/3", 0.1294], ["Ge", "4f", "1/3", "2/3", 0.6214]]}}, "notes_on_the_results": {"notes": ["The crystal lies 21 meV per atom above another structure of this formula, a measured one (COD 4343609) in space group I4_1md. That structure has a formation energy of −0.803 eV per atom and 23.5 Å³ per atom, and is listed with 6 atoms in its primitive cell. On its own mesh of k-points, that structure's gap is zero in r²SCAN.", "No lower state came from starting with parallel spins.", "It has no gap, as the valence and conduction bands overlap, by at least 0.43 eV."]}, "run_times": {"relaxation_and_ground_state": ["The learned potential PET-MAD, first guess at the structure, which DFT may not use (12 atoms): 11 s on 4 vCPUs (AMD EPYC).", "r²SCAN single point, 5 runs (12 atoms): from 16 s (128 k-points, light settings) to 33 s (128 k-points, spin-polarised, light settings) on 4 vCPUs (Intel Xeon), summing to 1.9 min.", "r²SCAN relaxation (12 atoms, 243 k-points, 5 steps): 8 s on 16 vCPUs (Intel Xeon).", "r²SCAN single point with band energies, 2 runs (12 atoms, 243 k-points): 9 s (bands at 90 k-points) and 16 s (bands at 245 k-points) on 16 vCPUs (AMD EPYC).", "r²SCAN single point with band energies, 2 runs (12 atoms, 243 k-points): 14 s (bands at 15 k-points) and 15 s (bands at 14 k-points) on 4 vCPUs (Intel Xeon).", "Together these used 19 vCPU-minutes."]}}